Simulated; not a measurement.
{"formula": "Na4HfO4", "space_group": "P-1", "property": "spin–orbit splittings at the band edges", "method": {"name": "r²SCAN with spin–orbit coupling", "program": "dft", "known_error": "In our tests on 11 semiconductors with no atom heavier than tellurium, r²SCAN's split-off energies were typically 5% under the measured ones (in Carrier and Wei, arXiv:cond-mat/0403409), while its gaps are usually too narrow, and its spin splittings have had only one test against measurement (Sakano et al., arXiv:1205.3005)."}, "notes": ["The bands, and so the gap, were made self-consistent with spin–orbit coupling, with no atom moved.", "The crystal has an inversion, which with time reversal keeps every level twofold, so no band's spins are split.", "Coordinates of k are in the reciprocal axes of the conventional cell.", "The remaining notes are on the crystal's structure and ground state.", "The gap in r²SCAN is typically 20 to 30% too narrow, by our tests."], "structure": {"cell": {"a": 5.892, "b": 5.909, "c": 8.804, "alpha": 82.49, "beta": 71.39, "gamma": 68.22}, "sites": [["Na", "2i", 0.0198, 0.2645, 0.439], ["Na", "2i", 0.1112, 0.7176, 0.1947], ["Na", "2i", 0.2589, 0.2385, 0.008], ["Na", "2i", 0.4349, 0.2459, 0.5974], ["Hf", "2i", 0.3397, 0.7202, 0.7649], ["O", "2i", 0.1287, 0.5178, 0.8052], ["O", "2i", 0.2042, 0.984, 0.622], ["O", "2i", 0.3235, 0.4744, 0.3703], ["O", "2i", 0.3478, 0.8375, 0.9592]], "relaxed_in": "r²SCAN", "starting_structure": "a calculated one from the Open Quantum Materials Database"}, "values": {"r²SCAN_gap_without_the_coupling_eV": 3.46, "r²SCAN_gap_with_the_coupling_eV": 3.45, "valence_top_at": "near k = (0.46, 0.5, 0.17)", "conduction_bottom_at": "Γ", "valence_spin_splitting_meV": 0, "valence_spin_splitting_coefficient_α_eV_Å": 0, "conduction_spin_splitting_meV": 0, "conduction_spin_splitting_coefficient_α_eV_Å": 0}, "ground_state": {"method": "r²SCAN", "program": "dft", "energy_above_hull_meV_per_atom": 45, "magnetic_order": "none"}, "notes_on_the_results": {"notes": ["Without the coupling, neither edge is a threefold level that lies clear of the other bands, so no split-off energy is given."]}, "run_times": {"this_property": ["r²SCAN+SOC single point with band energies (18 atoms, 32 k-points, with a search for the band edges over many further k-points): 26 s on 16 vCPUs (Intel Xeon)."]}}